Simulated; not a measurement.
{"formula": "HfTiCu", "space_group": "I4mm", "property": "relaxed structure and formation energy", "method": {"name": "r²SCAN", "program": "dft", "known_error": "On alloys and other crystals with few anions or none in our tests, it missed measured formation enthalpies by 0.05 eV per atom and volumes by 1.5% on average. Its competing phases and elements may have used any of our builds. Put on one zero, their energies agreed within 0.13 meV per atom in nine of ten, but about one magnetic run in fifty ended in another state."}, "notes": ["A learned potential took the relaxation's first steps, and DFT finished it. No distortion of lower symmetry was looked for, except any that an order of spins or orbitals brings, so the crystal may be unstable against one.", "The values with spin–orbit coupling rest on a further run, with no atom moved. All the others leave it out.", "The hull is built from a list of measured and predicted phases of these elements, in the same method. Most of those were relaxed by a learned potential and then loosely by DFT, which in a few left the potential's cell as it was.", "In our tests the cohesive energies of 22 transition metals missed by 0.4 eV per atom on average, and a compound carries its elements' errors in proportion.", "The states at the Fermi level are averaged over about 0.1 eV.", "The formation energy is relative to hcp Hf, ω-Ti (lower in r²SCAN than its usual form) and fcc Cu."], "values": {"formation_energy_eV_per_atom": -0.117, "energy_above_hull_meV_per_atom": 17, "cohesive_energy_eV_per_atom": 5.1, "band_gap_eV": 0.0, "states_at_fermi_level_per_eV_per_atom": 0.49, "unenhanced_sommerfeld_coefficient_mJ_per_K2_per_mol_of_atoms": 1.16, "density_g_per_cm3": 9.52, "volume_Å3_per_atom": 16.85, "magnetic_order": "none", "formation_energy_with_spin_orbit_eV_per_atom": -0.12, "band_gap_with_spin_orbit_eV": 0.0, "states_at_fermi_level_with_spin_orbit_per_eV_per_atom": 0.48, "dimensions_of_bonding": 3, "is_polar": true, "nearest_neighbours_Å": {"Ti–Cu": 2.65, "Hf–Cu": 2.86}, "neighbours": {"Hf": "4 Cu at 2.86 Å, 5 Ti (4 at 2.94 and 1 at 3.42 Å) and 4 Hf at 3.06 Å", "Ti": "4 Cu at 2.65 Å, 5 Hf (4 at 2.94 and 1 at 3.42 Å) and 4 Ti at 3.06 Å", "Cu": "4 Ti at 2.65 Å, 4 Hf at 2.86 Å and 4 Cu at 3.06 Å [distorted cuboctahedron]"}, "lowest_mixture_of_other_formulas": [{"formula": "Hf2Cu", "space_group": "I4/mmm", "share_of_atoms": 0.5, "formation_energy_eV_per_atom": -0.153, "structure_is_from": "the Materials Project"}, {"formula": "Ti2Cu", "space_group": "I4/mmm", "share_of_atoms": 0.5, "formation_energy_eV_per_atom": -0.117, "structure_is_from": "the Materials Project"}], "energy_above_that_mixture_meV_per_atom": 17}, "structure": {"cell": {"a": 3.057, "c": 10.813}, "sites": [["Hf", "2a", 0, 0, 0], ["Ti", "2a", 0, 0, 0.3161], ["Cu", "2a", 0, 0, 0.6737]], "relaxed_in": "r²SCAN", "before_relaxation": {"source": "a calculated one from the Open Quantum Materials Database", "space_group": "I4mm", "cell": {"a": 3.072, "c": 10.767}, "sites": [["Hf", "2a", 0, 0, 0], ["Ti", "2a", 0, 0, 0.318], ["Cu", "2a", 0, 0, 0.6743]]}}, "notes_on_the_results": {"notes": ["Another structure of this formula, one from OQMD in space group P4/nmm, lies 6 meV per atom below the crystal. That structure has a formation energy of −0.124 eV per atom and 16.8 Å³ per atom, and is listed with 6 atoms in its primitive cell. On its own mesh of k-points, that structure's gap is zero in r²SCAN.", "No lower state came from starting with parallel or opposed spins."]}, "run_times": {"relaxation_and_ground_state": ["The learned potential PET-MAD, first guess at the structure, which DFT may not use (3 atoms): 10 s on 4 vCPUs (Intel Xeon).", "r²SCAN single point, 9 runs: from 5 s (3 atoms, 784 k-points, light settings) to 43 s (6 atoms, 400 k-points, spin-polarised, light settings) on 4 vCPUs (AMD EPYC), summing to 2.4 min.", "r²SCAN relaxation (3 atoms, 800 k-points, 6 steps): 15 s on 4 vCPUs (AMD EPYC).", "r²SCAN relaxation (3 atoms, 4,096 k-points, 5 steps): 13 s on 16 vCPUs (AMD EPYC).", "r²SCAN single point with band energies (3 atoms, 972 k-points, bands at 349 k-points): 14 s on 4 vCPUs (AMD EPYC).", "r²SCAN single point with density of states (3 atoms, 3,087 k-points): 27 s on 4 vCPUs (AMD EPYC).", "r²SCAN+SOC single point with density of states (3 atoms, 3,087 k-points): 15 s on 16 vCPUs (AMD EPYC).", "Together these used 22 vCPU-minutes."]}}